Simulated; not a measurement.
{"formula": "Pd5PtAu2", "space_group": "Pbam", "property": "relaxed structure and formation energy", "method": {"name": "r²SCAN", "program": "our DFT code", "known_error": "On alloys and other crystals with few anions or none in our tests, it missed measured formation enthalpies by 0.05 eV per atom and volumes by 1.5% on average. Its competing phases and elements may have used any of our builds. Put on one zero, their energies agreed within 0.13 meV per atom in nine of ten, but about one magnetic run in fifty ended in another state."}, "notes": ["A learned potential took the relaxation's first steps, and DFT finished it. No distortion of lower symmetry was looked for, except any that an order of spins or orbitals brings, so the crystal may be unstable against one.", "The values with spin–orbit coupling rest on a further run, with no atom moved. All the others leave it out. In our tests on six compounds, our DFT code and VASP differed by 0.01 eV per atom on average in the coupling's effect on the formation energy.", "The hull is built from a list of measured and predicted phases of these elements, in the same method. Most of those were relaxed by a learned potential and then loosely by DFT, which in a few left the potential's cell as it was.", "In our tests the cohesive energies of 22 transition metals missed by 0.4 eV per atom on average, and a compound carries its elements' errors in proportion.", "The states at the Fermi level are averaged over about 0.1 eV.", "A label such as Pd1 counts that element's sites, in the structure's order.", "The formation energy is relative to fcc Pd (ferromagnetic in r²SCAN, unlike the real metal; the moments lower that metal by about 10 meV per Pd atom), fcc Pt and fcc Au.", "Our list of phases has no other structure of this formula, so none was compared."], "values": {"formation_energy_eV_per_atom": -0.044, "energy_above_hull_meV_per_atom": 24, "cohesive_energy_eV_per_atom": 4.17, "band_gap_eV": 0.0, "states_at_fermi_level_per_eV_per_atom": 1.14, "unenhanced_sommerfeld_coefficient_mJ_per_K2_per_mol_of_atoms": 2.68, "density_g_per_cm3": 14.94, "volume_Å3_per_atom": 15.57, "magnetic_order": "none", "formation_energy_with_spin_orbit_eV_per_atom": -0.055, "band_gap_with_spin_orbit_eV": 0.0, "states_at_fermi_level_with_spin_orbit_per_eV_per_atom": 1.13, "dimensions_of_bonding": 3, "is_polar": false, "nearest_neighbours_Å": {"Pd–Pt": 2.77, "Pd–Au": 2.79}, "neighbours": {"Pd1": "4 Au at 2.79 Å, 2 Pt at 2.79 Å and 6 Pd (2 at 2.80 and 4 at 2.83 Å) [cuboctahedron]", "Pd2": "1 Pt at 2.79 Å, 7 Pd (2 at 2.79, 1 at 2.80 and 4 at 2.82 Å) and 4 Au (2 at 2.79 and 2 at 2.81 Å) [cuboctahedron]", "Pd3": "2 Pt at 2.77 Å, 4 Au (2 at 2.79 and 2 at 2.80 Å) and 6 Pd (4 at 2.82 and 2 at 2.83 Å) [cuboctahedron]", "Pt": "8 Pd (4 at 2.77 and 4 at 2.79 Å) and 4 Au at 2.84 Å [cuboctahedron]", "Au": "10 Pd (6 at 2.79, 2 at 2.80 and 2 at 2.81 Å) and 2 Pt at 2.84 Å [cuboctahedron]"}, "shortest_distances_of_other_pairs_Å": {"Au–Au": 3.9, "Pt–Pt": 3.99}, "lowest_mixture_of_other_formulas": [{"formula": "PdAu", "space_group": "I4_1/amd", "share_of_atoms": 0.5, "formation_energy_eV_per_atom": -0.111, "structure_is_from": "our own calculations"}, {"formula": "Pd3Pt", "space_group": "Cmmm", "share_of_atoms": 0.5, "formation_energy_eV_per_atom": -0.026, "structure_is_by_analogy": true}], "energy_above_that_mixture_meV_per_atom": 24}, "structure": {"cell": {"a": 5.586, "b": 11.176, "c": 3.991}, "sites": [["Pd", "2a", 0, 0, 0], ["Pd", "4g", 0.0111, 0.2503, 0], ["Pd", "4h", 0.2402, 0.6232, 0.5], ["Pt", "2c", 0, 0.5, 0], ["Au", "4h", 0.2406, 0.8734, 0.5]], "relaxed_in": "r²SCAN", "before_relaxation": {"source": "a calculated one from the Alexandria database", "space_group": "Pbam", "cell": {"a": 5.694, "b": 11.374, "c": 3.967}, "sites": [["Pd", "2a", 0, 0, 0], ["Pd", "4g", 0.0076, 0.2506, 0], ["Pd", "4h", 0.2427, 0.6233, 0.5], ["Pt", "2c", 0, 0.5, 0], ["Au", "4h", 0.2429, 0.8736, 0.5]]}}, "notes_on_the_results": {"notes": ["No lower state came from starting with parallel or opposed spins. The first, coarse run had moments, which died in the relaxation."]}, "run_times": {"relaxation_and_ground_state": ["The learned potential PET-MAD, first guess at the structure, which DFT may not use (16 atoms): 14 s on 4 vCPUs (AMD EPYC).", "Our DFT code, r²SCAN single point, 5 runs (16 atoms): from 14 s (140 k-points, light settings) to 42 s (192 k-points, light settings) on 4 vCPUs (Intel Xeon), summing to 2.2 min.", "Our DFT code, r²SCAN single point, 18 runs: from 15 s (16 atoms, 140 k-points, spin-polarised, light settings) to 2.1 min (32 atoms, 84 k-points, spin-polarised, light settings) on 16 vCPUs, summing to 11 min.", "Our DFT code, r²SCAN relaxation, 3 runs (16 atoms): from 25 s (180 k-points, spin-polarised, 4 steps) to 2.1 min (180 k-points, spin-polarised, 5 steps) on 16 vCPUs, summing to 3.2 min.", "Our DFT code, r²SCAN single point with band energies (16 atoms, 180 k-points, bands at 179 k-points): 32 s on 16 vCPUs (Intel Xeon).", "Our DFT code, r²SCAN single point with density of states (16 atoms, 108 k-points, 864-point k-mesh for the density of states): 50 s on 16 vCPUs (Intel Xeon).", "Our DFT code, r²SCAN+SOC single point with density of states (16 atoms, 108 k-points, 864-point k-mesh for the density of states): 76 s on 16 vCPUs (Intel Xeon).", "Together these used 4.7 vCPU-hours."]}}